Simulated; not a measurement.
{"formula": "La3Ni4Ge4", "space_group": "Immm", "property": "vacancy", "of": {"defect": "Ge vacancy", "site": ["Ge", "4j", 0.5, 0, 0.2005], "charge": 0}, "method": {"name": "r²SCAN supercell, relaxed in a fixed cell", "program": "dft", "known_error": "In 25 pure metals the vacancy's energy was 0.3 eV from the measured one on average and up to 1.1 eV off; no alloy or metallic compound was checked, and of magnetic compounds only two oxides, whose O vacancies were 0.3 and 0.9 eV too high."}, "notes": ["It is in a supercell of 55 atoms that repeats every 9.4 Å.", "In the compound the chemical potential of Ge is at most its element's, and wherever it is lower, the vacancy costs less by as much.", "An element's sites are numbered in the order in which the structure lists them."], "values": {"formation_energy_with_its_atom_put_in_its_element_eV": 2.58, "the_same_with_no_atom_moved_eV": 3.35, "element_as": "Ge (space group Fd-3m)", "change_of_net_moment_muB": 0.0}, "structure": {"cell": {"a": 4.232, "b": 4.197, "c": 23.947}, "sites": [["La", "2a", 0, 0, 0], ["La", "4j", 0.5, 0, 0.3489], ["Ni", "4i", 0, 0, 0.2483], ["Ni", "4j", 0.5, 0, 0.0998], ["Ge", "4i", 0, 0, 0.4461], ["Ge", "4j", 0.5, 0, 0.2005]], "relaxed_in": "r²SCAN", "starting_structure": "a calculated one from the Open Quantum Materials Database"}, "ground_state": {"method": "r²SCAN", "program": "dft", "energy_above_hull_meV_per_atom": 0, "magnetic_order": "none"}, "notes_on_the_results": {"notes": ["Of the sites that DFT relaxed, the cheapest is Ge2.", "Relaxing moves the nearest atoms: 5 Ni by 0.22 to 0.56 Å outwards. The distances that shorten by 0.4 Å or more, to under 3.6 Å, are 2 La–Ni from 3.21 to 2.79 Å.", "A learned potential (PET-OMat) gave DFT its first guesses. It also pushed the atoms around this vacancy to look for other minima, and the lowest that it reached in that way led DFT to a higher form. From the undistorted crystal, DFT reached the same energy. Also relaxed: Ge1, 0.02 eV higher (its largest move is Ni's 0.20 Å); Ge2 from a pushed guess, 0.51 eV higher (its largest move is Ni's 0.88 Å and its shortest new contact is Ni–Ni at 2.47 Å). Part of that comparison is only on the relaxation's coarser k-points."]}, "run_times": {"this_property": ["The learned potential PET-OMat, relaxations of a supercell with a vacancy (54 atoms, 2 defect positions): 59 s on 16 vCPUs (AMD EPYC).", "r²SCAN relaxation in a fixed cell, 6 runs (18 k-points): from 87 s (54 atoms, 5 steps) to 3.3 min (54 atoms, spin-polarised, 5 steps) on 16 vCPUs (AMD EPYC), summing to 12 min.", "r²SCAN single point, 13 runs: from 28 s (11 atoms, 720 k-points) to 6.5 min (54 atoms, 144 k-points) on 16 vCPUs (AMD EPYC), summing to 30 min.", "r²SCAN single point (11 atoms, 90 k-points): 16 s on 4 vCPUs (AMD EPYC).", "Together these used 12 vCPU-hours.", "Its runs, timed or not, include those on the perfect crystal, but not any shared ones behind its element's energy."]}}